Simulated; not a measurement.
{"formula": "Ag3PbCl8", "space_group": "Cm", "property": "relaxed structure and formation energy", "method": {"name": "r²SCAN+rVV10", "program": "dft"}, "notes": ["The values with spin–orbit coupling rest on a further run, with no atom moved and the spins started along c. All the others leave it out. In our tests on four compounds of Pb, formation energies lay 0.12 eV per atom below measured enthalpies on average without the coupling, and 0.03 below with it.", "The hull is built from a list of measured and predicted phases of these elements, in the same method. Most of those were relaxed by a learned potential and then loosely by DFT, which in a few left the potential's cell as it was.", "In our tests the cohesive energies of 22 transition metals missed by 0.4 eV per atom on average, and a compound carries its elements' errors in proportion.", "Without spin–orbit coupling, which lowers free atoms of Tl, Pb, Bi and Po, the cohesive energy is too high.", "The states at the Fermi level are averaged over about 0.1 eV.", "A label such as Ag1 counts that element's sites, in the structure's order.", "The formation energy is relative to fcc Ag, fcc Pb and Cl₂ molecules.", "Our list of phases has no other structure of this formula, so none was compared.", "Without a U, r²SCAN+rVV10 can turn an insulating oxide or halide with moments into a metal.", "r²SCAN+rVV10 can give a metal moments that are too large, or that the real one lacks, and can choose the wrong order."], "caution": "Some of these results are doubtful; see the notes after them.", "structure": {"cell": {"a": 12.316, "b": 7.65, "c": 6.797, "beta": 109.3}, "sites": [["Ag", "2a", 0, 0, 0], ["Ag", "4b", 0.2468, 0.2441, 0.5627], ["Pb", "2a", 0.5366, 0, 0.0058], ["Cl", "2a", 0.2708, 0, 0.3352], ["Cl", "2a", 0.2732, 0, 0.8262], ["Cl", "2a", 0.7308, 0, 0.7918], ["Cl", "2a", 0.7577, 0, 0.3304], ["Cl", "4b", 0.4956, 0.281, 0.2507], ["Cl", "4b", 0.4988, 0.2933, 0.7343]], "relaxed_in": "r²SCAN+rVV10", "before_relaxation": {"source": "a calculated one from the Alexandria database", "space_group": "C2/m", "cell": {"a": 14.057, "b": 7.726, "c": 6.936, "beta": 113.85}, "sites": [["Ag", "2a", 0, 0, 0], ["Ag", "4f", 0.25, 0.25, 0.5], ["Pb", "2b", 0, 0.5, 0], ["Cl", "4i", 0.2563, 0, 0.273], ["Cl", "4i", 0.2685, 0, 0.7597], ["Cl", "8j", 0.0026, 0.2116, 0.2618]]}}, "values": {"formation_energy_eV_per_atom": -0.738, "energy_above_hull_meV_per_atom": 60, "cohesive_energy_eV_per_atom": 2.66, "band_gap_eV": 0.0, "states_at_fermi_level_per_eV_per_atom": 0.37, "unenhanced_sommerfeld_coefficient_mJ_per_K2_per_mol_of_atoms": 0.88, "density_g_per_cm3": 4.48, "volume_Å3_per_atom": 25.18, "magnetic_order": "ferromagnetic", "kind_of_order_is_decided_in_this_method": false, "net_moment_μB_per_formula_unit": 2.13, "formation_energy_with_spin_orbit_eV_per_atom": -0.712, "band_gap_with_spin_orbit_eV": 0.0, "states_at_fermi_level_with_spin_orbit_per_eV_per_atom": 0.38, "dimensions_of_bonding": 3, "is_polar": true, "nearest_neighbours_Å": {"Ag–Cl": 2.4, "Pb–Cl": 2.84}, "neighbours": {"Ag1 and Ag2": "6 Cl (4 at 2.40 to 2.55 and 2 at 2.96 to 3.36 Å) [more Cl from 3.62 Å]", "Pb": "7 Cl at 2.84 to 3.18 Å", "Cl1": "3 Ag (2 at 2.50 and 1 at 3.36 Å, the nearest two 96° apart)", "Cl2 and Cl4": "2 Ag at 2.53 to 2.55 Å (95 to 100° apart) and 1 Pb at 2.88 to 3.06 Å", "Cl3": "3 Ag (2 at 2.55 and 1 at 3.15 Å, the nearest two 100° apart) and 1 Pb at 3.18 Å", "Cl5 and Cl6": "2 Ag (1 at 2.40 and 1 at 2.96 to 3.13 Å) and 1 Pb at 2.84 to 2.86 Å"}, "shortest_distances_of_other_pairs_Å": {"Ag–Ag": 3.73, "Ag–Pb": 3.85}, "lowest_mixture_of_other_formulas": [{"formula": "Ag3Cl5", "space_group": "C2/m", "share_of_atoms": 0.667, "formation_energy_eV_per_atom": -0.621, "structure_is_by_analogy": true}, {"formula": "PbCl2", "space_group": "Pnma", "share_of_atoms": 0.25, "formation_energy_eV_per_atom": -1.464, "structure_is_from": "the Materials Project"}, {"formula": "Cl2", "space_group": "Cmce", "share_of_atoms": 0.083, "formation_energy_eV_per_atom": -0.207, "structure_is_from": "the Materials Project"}], "energy_above_that_mixture_meV_per_atom": 60}, "notes_on_the_results": {"notes": ["DFT reaches this structure both by itself and after a learned potential has taken the relaxation's first steps. No distortion of lower symmetry was looked for, except any that an order of spins or orbitals brings, so the crystal may be unstable against one.", "The crystal's relaxation began in space group C2/m with 12 atoms in the primitive cell, and didn't keep that symmetry.", "Through its 6 Cl, each Ag shares edges with 4 Ag and 2 Pb, and a corner with 1 Pb. Through its 7 Cl, Pb shares edges with 6 Ag, and corners with 3 Ag.", "The magnetic order is undecided, since the lowest states are too close to rank with confidence."], "on_the_method": {"known_error": "On compounds with a large volume per atom in our tests, it missed measured formation enthalpies by 0.06 eV per atom and volumes by 1.7% on average. Its competing phases and elements may have used any of our builds. Put on one zero, their energies agreed within 0.13 meV per atom in nine of ten, but about one magnetic run in fifty ended in another state."}}, "run_times": {"relaxation_and_ground_state": ["The learned potential PET-MAD, first guess at the structure, which DFT may not use (12 atoms): 15 s on 4 vCPUs (AMD EPYC).", "r²SCAN+rVV10 single point, 3 runs (12 atoms): from 19 s (64 k-points, light settings) to 24 s (30 k-points, spin-polarised) on 4 vCPUs (Intel Xeon), summing to 66 s.", "r²SCAN+rVV10 single point, 28 runs (spin-polarised): from 5 s (12 atoms, 72 k-points, light settings) to 57 s (12 atoms, 336 k-points) on 16 vCPUs, summing to 9.2 min.", "r²SCAN+rVV10 relaxation, 10 runs (spin-polarised): from 12 s (12 atoms, 60 k-points, 3 steps) to 6.3 min (24 atoms, 168 k-points, 12 steps) on 16 vCPUs, summing to 17 min.", "r²SCAN+rVV10 single point with band energies, 3 runs (12 atoms, 336 k-points, spin-polarised): from 51 s (bands at 15 k-points) to 92 s (bands at 51 k-points) on 16 vCPUs, summing to 3.3 min.", "r²SCAN+rVV10 single point with density of states (12 atoms, 64 k-points, 512-point k-mesh for the density of states, spin-polarised): 43 s on 16 vCPUs (Intel Xeon).", "r²SCAN+rVV10+SOC single point with density of states (12 atoms, 64 k-points, 512-point k-mesh for the density of states): 2.1 min on 16 vCPUs (Intel Xeon).", "Together these used 8.8 vCPU-hours."]}}